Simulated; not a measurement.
{"formula": "Ge(TeO3)2", "space_group": "P2_1/c", "property": "point defect", "of": {"defect": "Sb on Te's site"}, "method": {"name": "HSE06 supercell at one k-point, with the atoms held where r²SCAN left them after a search in PBEsol, and corrected for its size", "program": "VASP 6.6.1, with our DFT code for the band gap and the permittivities, and pydefect 0.10.1 for the correction", "known_error": "Twenty donors' levels were 0.13 eV from measured ones on average, but the eight deeper than 0.1 eV were 0.3 off and the worst 1.2; it binds localised holes less deeply than our study in r²SCAN, by up to 2 eV in the widest gaps."}, "notes": ["Charges from +3 to −1 were calculated, in a supercell of 72 atoms whose images lie 10.5 Å apart. There, at one mean-value k-point, away from Γ, VASP relaxed 15 defect structures with PBEsol, and then, with r²SCAN, the best at each charge that the defect held. A relaxation stops, often at its first step in the second functional, once it is predicted to gain under 4 meV more in the first or 8 meV in the second, and that gain is counted. One that runs out of steps may have up to 50 meV left. The size correction (after Kumagai and Oba) uses a static permittivity of 7.6 to 9.2 by axis.", "Each charge's spin was chosen at a k-point that splits degenerate levels, and in PBEsol unless another came close there, so a higher one may be the true one. Only the nearest neighbours are listed, so longer bonds may be left out.", "The remaining notes are on the crystal's structure and ground state.", "The gap in r²SCAN is typically 20 to 30% too narrow, by our tests."], "caution": "Some of these results are doubtful; see the notes after them.", "structure": {"cell": {"a": 5.249, "b": 7.129, "c": 8.955, "beta": 124.51}, "sites": [["Ge", "2a", 0, 0, 0], ["Te", "4e", 0.3, 0.1565, 0.7804], ["O", "4e", 0.1867, 0.0877, 0.2383], ["O", "4e", 0.2742, 0.7076, 0.588], ["O", "4e", 0.2882, 0.1477, 0.9887]], "relaxed_in": "r²SCAN", "starting_structure": "a measured one from the Crystallography Open Database"}, "values": {"host_band_gap_eV": 5.38, "stable_charges": [3, 1, 0, -1], "transition_levels": [{"charges": "+3/+1", "above_valence_band_eV": 0.71, "below_conduction_band_eV": 4.67}, {"charges": "+1/0", "above_valence_band_eV": 0.89, "below_conduction_band_eV": 4.49}, {"charges": "0/-1", "above_valence_band_eV": 1.75, "below_conduction_band_eV": 3.63}]}, "ground_state": {"method": "r²SCAN", "program": "our DFT code", "energy_above_hull_meV_per_atom": 0, "magnetic_order": "none"}, "notes_on_the_results": {"notes": ["VASP then ran HSE06 on six of the defect's structures and on the perfect cell, with the atoms held. Those are the states that were stable in r²SCAN or might become so, and the hybrid hasn't tested any other charge. The valence-band top is the perfect cell's highest level, moved by r²SCAN's step from its k-point to the true top, and the gap of 5.4 eV is HSE06's by our DFT code. These values leave out spin–orbit coupling, which narrows the ground state's gap by 0.09 eV.", "As the Fermi level rises through the gap, the defect's charge goes from +3 to +1, then 0, then −1. (+3/+1) lies 0.71 eV above the valence-band top and 4.67 eV below the conduction-band bottom. It takes more than one electron at once (negative U), and there the charge +2 lies 0.19 eV higher. (+1/0) lies 0.89 eV above the valence-band top and 4.49 eV below the conduction-band bottom. (0/−1) lies 1.75 eV above the valence-band top and 3.63 eV below the conduction-band bottom.", "Counting from the valence-band top, the study from r²SCAN's energies, in the same gap, has (+3/+1) at 0.53 eV; (+1/0) unsettled at 0.59 eV; (0/−1) at 2.11 eV. That study's energy at a charge of 0 isn't plain r²SCAN's, whose self-interaction tends to spread a carrier. The trapped hole's energy is taken from its orbital, as calculated in the same structure without that carrier.", "At a charge of −1, it has 3 O at 1.97 to 2.01 Å, where Te had 3 O at 1.89 Å. At a charge of 0, with one unpaired electron and 87% of the atoms' spin on one Sb and three O, it has 3 O at 1.90 to 1.93 Å, where Te had 3 O at 1.89 Å. At a charge of +1, it has 5 O at 1.90 to 2.25 Å, where Te had 3 O at 1.89 Å, and lies 0.6 Å off the site. At a charge of +3, with two unpaired electrons and 96% of the atoms' spin on two O, it has 3 O at 1.96 to 2.23 Å, where Te had 3 O at 1.89 Å (of which 2 O are now 3.05 to 3.36 Å away), and lies 1.2 Å off the site, and one O atom has moved 1.6 Å off its site, and two O have formed a bond of 1.23 Å.", "At a charge of +3, HSE06 leaves a force of 1.9 eV/Å, net of any in the perfect cell, on an atom, so that state might gain up to some tenths of an eV by relaxing. With self-interaction taken out, the study in r²SCAN traps a hole 2.11 eV from the valence-band top, at a charge of 0. Methods can differ by half an eV or more on such a carrier, even on one structure.", "In the study in r²SCAN, the last hole at a charge of +3 and +1 is bound hardly more deeply, if at all, than one that traps itself in the perfect crystal, which gains 0.50 eV with its self-interaction avoided. So it may belong or pass to the host, and those charges may not be stable. HSE06 often makes so wide a gap too narrow, by a few tenths of an eV or, in the widest, by over 2 eV, so levels may lie further from one edge or both than is given, and one just inside the true gap may be missed."]}, "run_times": {"this_property": ["Our DFT code, r²SCAN single point (18 atoms, 36 k-points): 9 s on 4 vCPUs (AMD EPYC).", "Our DFT code, HSE06 single point with band energies (18 atoms, 24 k-points, bands at 4 k-points): 73 s on 16 vCPUs (AMD EPYC).", "Our DFT code, r²SCAN single point with band energies (18 atoms, 64 k-points, bands at 4 k-points): 19 s on 4 vCPUs (AMD EPYC).", "Our DFT code, r²SCAN DFPT Γ-point phonons, permittivity and Born charges with their ground state (18 atoms, 36 k-points, further k-points of its own for the field's response): 38 s on 16 vCPUs (AMD EPYC).", "pydefect, finite-size charge corrections, 27 runs: 2 to 4 s each on 4 vCPUs, summing to 67 s.", "Its runs, timed or not, include those on the perfect crystal, and the semilocal search for the defect's structures."]}}